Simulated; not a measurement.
{"series": "A metal's adatom takes a ligand from the terrace and desorbs (the metal and its face: Al on Al(111); the element that it takes: Br; its other ligands, which are O atoms: 0; the atoms of that element on the cell's terrace: 1)", "what_changes": "the atoms of that element that it already has", "about": "These values are gathered from the members' own records, and the series may have further members that aren't given here. A pair of members is compared in the methods that have both. The methods disagree on it if two put it in opposite orders, each by more than any stated margin, and it's otherwise too close to tell if one is within that margin. Signs are counted likewise. A percentage is null where the mean size is within the margin. Agreement between methods doesn't show that they're right.", "quantities": [{"quantity": "the barrier to the ligand's uptake, from the lowest earlier minimum, in eV", "methods_and_checks": ["Plane-wave PAW DFT on slabs in the DFT code, with no zero-point terms. A learned potential proposed the structures, r²SCAN+rVV10 converged them, and any other method is a single point on those. This sort of step hasn't been checked against measurements. In a related check of 14 measured bonds of H, O, Cl and I atoms to metals, r²SCAN+rVV10 overbound by a mean 12% (28% in the four with a halogen), where RPBE erred by 5%. RPBE has no dispersion term, so can put a state that dispersion binds, as it does a large adsorbed molecule, far too high. The methods' agreement is therefore also counted without it. Each member's path starts from just one arrangement. So a difference of several tenths of an eV, or as much as a barrier itself, may only reflect the side from which the ligand comes, or a missed path."], "members": [{"member": "0", "note": "Its own record lists a doubt. Its saddle is very loose, or another motion's. The barrier's saddle is that of the approach across the terrace, with the new bond's atoms still 4.2 Å apart. The barrier counts from before a move of 3.0 Å to the path's start, whose own saddle wasn't located. Its path ends 0.32 eV above the lowest adsorbed product found.", "r²SCAN+rVV10": 0.04, "rev-vdW-DF2": 0.04, "RPBE": 0.04}, {"member": "1", "note": "Its own record lists a doubt. Its saddle is very loose, or another motion's. The barrier's saddle is that of the approach across the terrace, with the new bond's atoms still 3.8 Å apart.", "r²SCAN+rVV10": 0.05, "rev-vdW-DF2": 0.04, "RPBE": 0.06}, {"member": "2", "note": "The barrier counts from before a move of 1.3 Å to the path's start, whose own saddle wasn't located. ", "r²SCAN+rVV10": 0.08, "rev-vdW-DF2": 0.05, "RPBE": 0.07}], "agreement": {"margin": 0.03, "all methods but RPBE": {"on_each_member's_sign": {"agree": 3, "disagree": 0}, "on_each_pair's_order": {"agree": 0, "disagree": 0, "too_close_to_tell": 3}}, "all methods": {"on_each_member's_sign": {"agree": 3, "disagree": 0}, "on_each_pair's_order": {"agree": 0, "disagree": 0, "too_close_to_tell": 3}}, "rev-vdW-DF2 against r²SCAN+rVV10": {"on_each_member's_sign": {"agree": 3, "disagree": 0}, "on_each_pair's_order": {"agree": 0, "disagree": 0, "too_close_to_tell": 3}, "mean_difference": -0.0133, "mean_absolute_difference_as_percent_of_the_mean_size": 23.5, "mean_absolute_difference_in_changes_between_members_as_percent_of_their_mean_size": null}, "RPBE against r²SCAN+rVV10": {"on_each_member's_sign": {"agree": 3, "disagree": 0}, "on_each_pair's_order": {"agree": 0, "disagree": 0, "too_close_to_tell": 3}, "mean_difference": 0.0, "mean_absolute_difference_as_percent_of_the_mean_size": 11.8, "mean_absolute_difference_in_changes_between_members_as_percent_of_their_mean_size": null}}}, {"quantity": "the reaction energy of the ligand's uptake, to the lowest adsorbed product found, in eV", "methods_and_checks": ["Plane-wave PAW DFT on slabs in the DFT code, with no zero-point terms. A learned potential proposed the structures, r²SCAN+rVV10 converged them, and any other method is a single point on those. This sort of step hasn't been checked against measurements. In a related check of 14 measured bonds of H, O, Cl and I atoms to metals, r²SCAN+rVV10 overbound by a mean 12% (28% in the four with a halogen), where RPBE erred by 5%. RPBE has no dispersion term, so can put a state that dispersion binds, as it does a large adsorbed molecule, far too high. The methods' agreement is therefore also counted without it."], "members": [{"member": "0", "note": "Its own record lists a doubt.", "r²SCAN+rVV10": -0.48, "rev-vdW-DF2": -0.29, "RPBE": -0.55}, {"member": "1", "note": "Its own record lists a doubt.", "r²SCAN+rVV10": -0.31, "rev-vdW-DF2": -0.27, "RPBE": -0.24}, {"member": "2", "r²SCAN+rVV10": -0.25, "rev-vdW-DF2": -0.23, "RPBE": -0.19}], "agreement": {"margin": 0.03, "all methods but RPBE": {"on_each_member's_sign": {"agree": 3, "disagree": 0}, "on_each_pair's_order": {"agree": 2, "disagree": 0, "too_close_to_tell": 1}}, "all methods": {"on_each_member's_sign": {"agree": 3, "disagree": 0}, "on_each_pair's_order": {"agree": 2, "disagree": 0, "too_close_to_tell": 1}}, "rev-vdW-DF2 against r²SCAN+rVV10": {"on_each_member's_sign": {"agree": 3, "disagree": 0}, "on_each_pair's_order": {"agree": 2, "disagree": 0, "too_close_to_tell": 1}, "mean_difference": 0.0833, "mean_absolute_difference_as_percent_of_the_mean_size": 24.0, "mean_absolute_difference_in_changes_between_members_as_percent_of_their_mean_size": 73.9}, "RPBE against r²SCAN+rVV10": {"on_each_member's_sign": {"agree": 3, "disagree": 0}, "on_each_pair's_order": {"agree": 3, "disagree": 0}, "mean_difference": 0.02, "mean_absolute_difference_as_percent_of_the_mean_size": 19.2, "mean_absolute_difference_in_changes_between_members_as_percent_of_their_mean_size": 60.9}}}, {"quantity": "the desorption energy of the lowest adsorbed product found, in eV", "methods_and_checks": ["Plane-wave PAW DFT on slabs in the DFT code, with no zero-point terms. A learned potential proposed the structures, r²SCAN+rVV10 converged them, and any other method is a single point on those. This sort of step hasn't been checked against measurements. In a related check of 14 measured bonds of H, O, Cl and I atoms to metals, r²SCAN+rVV10 overbound by a mean 12% (28% in the four with a halogen), where RPBE erred by 5%. RPBE has no dispersion term, so can put a state that dispersion binds, as it does a large adsorbed molecule, far too high. The methods' agreement is therefore also counted without it."], "members": [{"member": "0", "note": "Its own record lists a doubt.", "r²SCAN+rVV10": 1.77, "rev-vdW-DF2": 1.42, "RPBE": 1.16}, {"member": "1", "note": "Its own record lists a doubt.", "r²SCAN+rVV10": 2.29, "rev-vdW-DF2": 2.24, "RPBE": 1.6}, {"member": "2", "r²SCAN+rVV10": 1.36, "rev-vdW-DF2": 1.44, "RPBE": 0.51}], "agreement": {"margin": 0.03, "all methods but RPBE": {"on_each_member's_sign": {"agree": 3, "disagree": 0}, "on_each_pair's_order": {"agree": 2, "disagree": 0, "too_close_to_tell": 1}}, "all methods": {"on_each_member's_sign": {"agree": 3, "disagree": 0}, "on_each_pair's_order": {"agree": 2, "disagree": 0, "too_close_to_tell": 1}}, "rev-vdW-DF2 against r²SCAN+rVV10": {"on_each_member's_sign": {"agree": 3, "disagree": 0}, "on_each_pair's_order": {"agree": 2, "disagree": 0, "too_close_to_tell": 1}, "mean_difference": -0.107, "mean_absolute_difference_as_percent_of_the_mean_size": 8.9, "mean_absolute_difference_in_changes_between_members_as_percent_of_their_mean_size": 46.2}, "RPBE against r²SCAN+rVV10": {"on_each_member's_sign": {"agree": 3, "disagree": 0}, "on_each_pair's_order": {"agree": 3, "disagree": 0}, "mean_difference": -0.717, "mean_absolute_difference_as_percent_of_the_mean_size": 39.7, "mean_absolute_difference_in_changes_between_members_as_percent_of_their_mean_size": 25.8}}}, {"quantity": "the reaction energy, to the product in the gas, in eV", "methods_and_checks": ["Plane-wave PAW DFT on slabs in the DFT code, with no zero-point terms. A learned potential proposed the structures, r²SCAN+rVV10 converged them, and any other method is a single point on those. This sort of step hasn't been checked against measurements. In a related check of 14 measured bonds of H, O, Cl and I atoms to metals, r²SCAN+rVV10 overbound by a mean 12% (28% in the four with a halogen), where RPBE erred by 5%. RPBE has no dispersion term, so can put a state that dispersion binds, as it does a large adsorbed molecule, far too high. The methods' agreement is therefore also counted without it."], "members": [{"member": "0", "note": "Its own record lists a doubt.", "r²SCAN+rVV10": 1.29, "rev-vdW-DF2": 1.12, "RPBE": 0.61}, {"member": "1", "note": "Its own record lists a doubt.", "r²SCAN+rVV10": 1.98, "rev-vdW-DF2": 1.97, "RPBE": 1.36}, {"member": "2", "r²SCAN+rVV10": 1.11, "rev-vdW-DF2": 1.21, "RPBE": 0.32}], "agreement": {"margin": 0.03, "all methods but RPBE": {"on_each_member's_sign": {"agree": 3, "disagree": 0}, "on_each_pair's_order": {"agree": 2, "disagree": 1}}, "all methods": {"on_each_member's_sign": {"agree": 3, "disagree": 0}, "on_each_pair's_order": {"agree": 2, "disagree": 1}}, "rev-vdW-DF2 against r²SCAN+rVV10": {"on_each_member's_sign": {"agree": 3, "disagree": 0}, "on_each_pair's_order": {"agree": 2, "disagree": 1}, "mean_difference": -0.0267, "mean_absolute_difference_as_percent_of_the_mean_size": 6.4, "mean_absolute_difference_in_changes_between_members_as_percent_of_their_mean_size": 31.0}, "RPBE against r²SCAN+rVV10": {"on_each_member's_sign": {"agree": 3, "disagree": 0}, "on_each_pair's_order": {"agree": 3, "disagree": 0}, "mean_difference": -0.697, "mean_absolute_difference_as_percent_of_the_mean_size": 47.7, "mean_absolute_difference_in_changes_between_members_as_percent_of_their_mean_size": 19.5}}}]}